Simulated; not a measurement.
{"formula": "Hf3Au4Ge2", "space_group": "P-62m", "property": "relaxed structure and formation energy", "method": {"name": "r²SCAN", "program": "our DFT code", "known_error": "On alloys and other crystals with few anions or none in our tests, it missed measured formation enthalpies by 0.05 eV per atom and volumes by 1.5% on average. Its competing phases and elements may have used any of our builds. Put on one zero, their energies agreed within 0.13 meV per atom in nine of ten, but about one magnetic run in fifty ended in another state."}, "notes": ["A learned potential took the relaxation's first steps, and DFT finished it. No distortion of lower symmetry was looked for, except any that an order of spins or orbitals brings, so the crystal may be unstable against one.", "The values with spin–orbit coupling rest on a further run, with no atom moved. All the others leave it out. In our tests on six compounds, our DFT code and VASP differed by 0.01 eV per atom on average in the coupling's effect on the formation energy.", "The hull is built from a list of measured and predicted phases of these elements, in the same method. Most of those were relaxed by a learned potential and then loosely by DFT, which in a few left the potential's cell as it was.", "In our tests the cohesive energies of 22 transition metals missed by 0.4 eV per atom on average, and a compound carries its elements' errors in proportion.", "The states at the Fermi level are averaged over about 0.1 eV.", "A label such as Au1 counts that element's sites, in the structure's order.", "The formation energy is relative to hcp Hf, fcc Au and diamond Ge.", "Our list of phases has no other structure of this formula, so none was compared."], "structure": {"cell": {"a": 7.029, "c": 3.836}, "sites": [["Hf", "3f", 0.4016, 0, 0], ["Au", "1a", 0, 0, 0], ["Au", "3g", 0.719, 0, 0.5], ["Ge", "2d", "1/3", "2/3", 0.5]], "relaxed_in": "r²SCAN", "before_relaxation": {"source": "a guess, made by putting other elements into another crystal's structure, and relaxing or resizing it with learned potentials", "space_group": "P-62m", "cell": {"a": 7.068, "c": 3.772}, "sites": [["Hf", "3f", 0.3967, 0, 0], ["Au", "1a", 0, 0, 0], ["Au", "3g", 0.7183, 0, 0.5], ["Ge", "2d", "1/3", "2/3", 0.5]]}}, "values": {"formation_energy_eV_per_atom": -0.486, "energy_above_hull_meV_per_atom": 72, "cohesive_energy_eV_per_atom": 4.99, "band_gap_eV": 0.0, "states_at_fermi_level_per_eV_per_atom": 0.26, "unenhanced_sommerfeld_coefficient_mJ_per_K2_per_mol_of_atoms": 0.61, "density_g_per_cm3": 14.86, "volume_Å3_per_atom": 18.24, "magnetic_order": "none", "formation_energy_with_spin_orbit_eV_per_atom": -0.513, "band_gap_with_spin_orbit_eV": 0.0, "states_at_fermi_level_with_spin_orbit_per_eV_per_atom": 0.29, "dimensions_of_bonding": 3, "is_polar": false, "nearest_neighbours_Å": {"Au–Ge": 2.55, "Au–Au": 2.75, "Hf–Au": 2.82}, "neighbours": {"Hf": "7 Au (1 at 2.82, 2 at 2.94 and 4 at 3.16 Å), 4 Ge at 2.88 Å and 4 Hf at 3.71 Å", "Au1": "6 Au at 2.75 Å and 3 Hf at 2.82 Å", "Au2": "2 Ge at 2.55 Å, 2 Au at 2.75 Å and 6 Hf (2 at 2.94 and 4 at 3.16 Å)", "Ge": "3 Au at 2.55 Å and 6 Hf at 2.88 Å"}, "shortest_distances_of_other_pairs_Å": {"Ge–Ge": 3.84}, "lowest_mixture_of_other_formulas": [{"formula": "HfAu3", "space_group": "Pmmn", "share_of_atoms": 0.593, "formation_energy_eV_per_atom": -0.505, "structure_is_from": "the Materials Project"}, {"formula": "Hf5Ge4", "space_group": "Pnma", "share_of_atoms": 0.222, "formation_energy_eV_per_atom": -0.763, "structure_is_from": "the Materials Project"}, {"formula": "HfGe2", "space_group": "Cmcm", "share_of_atoms": 0.185, "formation_energy_eV_per_atom": -0.479, "structure_is_from": "the Materials Project"}], "energy_above_that_mixture_meV_per_atom": 72}, "notes_on_the_results": {"notes": ["The relaxed crystal is itself among the listed phases, one built by analogy with a form of Hf₃Cu₄Ge₂.", "No lower state came from starting with parallel spins.", "Its electrons could fill whole bands, but these overlap the next by at least 1.09 eV."]}, "run_times": {"relaxation_and_ground_state": ["The learned potential PET-MAD, first guess at the structure, which DFT may not use (9 atoms): 12 s on 4 vCPUs (AMD EPYC).", "Our DFT code, r²SCAN single point, 5 runs (9 atoms): from 14 s (225 k-points, light settings) to 35 s (225 k-points, spin-polarised, light settings) on 4 vCPUs (Intel Xeon), summing to 2.3 min.", "Our DFT code, r²SCAN relaxation (9 atoms, 270 k-points, 5 steps): 48 s on 4 vCPUs (Intel Xeon).", "Our DFT code, r²SCAN single point with band energies (9 atoms, 360 k-points, bands at 144 k-points): 10 s on 16 vCPUs (AMD EPYC).", "Our DFT code, r²SCAN single point with density of states (9 atoms, 128 k-points, 1,024-point k-mesh for the density of states): 54 s on 4 vCPUs (Intel Xeon).", "Our DFT code, r²SCAN+SOC single point with density of states (9 atoms, 128 k-points, 1,024-point k-mesh for the density of states): 42 s on 16 vCPUs (Intel Xeon).", "Together these used 31 vCPU-minutes."]}}